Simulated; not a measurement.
{"step": "CH3NC(CH3)NCH2* + O* → CH3NC(CH3)NCH* + OH*", "face": "Rh(111)", "about": "Part of a network of reactions for the thermal atomic layer deposition of Rh on itself. The slab was cut from the crystal at rev-vdW-DF2's lattice (a = 3.811 Å), and is 6.6 Å thick, with its lowest 50% of atoms held. In rev-vdW-DF2's tests of this slab with Cl, CO and an adatom, a finer k-mesh than the energies' moved an energy of adsorption by up to 0.01 eV (0.6%), a wider cell (where the site was the same) by 0.04 eV (2.1%), and more held layers by 0.06 eV (3.0%), where the percentages are of those energies' mean size. The clean slab has no moment in rev-vdW-DF2, but r²SCAN+rVV10 has a magnetic state that is 3 meV an atom lower, which isn't used.", "method": "Plane-wave PAW DFT in our DFT code. rev-vdW-DF2 made the structures and vibrations, from starts that learned potentials proposed, and r²SCAN+rVV10, optB88-vdW and RPBE are single points on those structures. optB88-vdW is close kin to rev-vdW-DF2, so their agreement shows little, and RPBE has no dispersion, so it binds large fragments too weakly. A star marks what is adsorbed. Each fragment is alone in its cell on a clean face, where a film that grows is crowded and rough. Energies are electronic, with no zero-point energy unless they say so. The slab is Rh64, with its lowest 32 atoms held, in a cell of 1.01 nm² by 25 Å, with a dipole correction. Its k-mesh is 2×2 shifted for structures and 3×3 shifted for energies, which are extrapolated from a Gaussian smearing of 0.2 eV. Each energy had a search for lower electronic states. rev-vdW-DF2's also tested for a magnet, and the other methods have spin only where it found one. Wavenumbers are with the slab held still, so by the reduced mass the stretch of a bond to one of its atoms is too low, by up to about half where that atom is much the lighter. Reactants and products are each at their lowest found, and apart, from runs that aren't among those timed here. Atoms count as bonded within 1.22 times the sum of their covalent radii plus 0.1 Å, and hollows of different stacking aren't told apart.", "search": "The learned potential PET-MAD began 18 scans and 40 guesses with the bonds half made, and refined the lowest, which it also tried at 24 other places. Another learned potential climbed from 32 copies of the lowest tops. DFT tried 3 of the lowest paths, and a lower one may exist. Moves between sites and conformers are taken to be faster than the step. One calculator jumped between all these structures, which is the likely cause of any warning on its trajectory's energy.", "known_errors": ["Against 15 barriers of small molecules on Ru, Rh, Ir and NiAl, derived from measurements (three are those of functionals that match molecular beams, one of them RPBE), the mean absolute error was 0.41 eV (46% of the mean size) in rev-vdW-DF2, 0.50 (55%) in r²SCAN+rVV10, 0.35 (39%) in optB88-vdW and 0.16 (18%) in RPBE. On average rev-vdW-DF2 put the 7 from the gas 0.56 eV (77%) too low, the 5 splittings on the surface 0.29 eV (31%) too low and the 3 recombinations 0.28 eV (22%) too high. In rev-vdW-DF2, 29 differences between them of over 0.2 eV (0.87 on average) were 58% off, and 86% had the right sign. So rev-vdW-DF2 missed our pass mark (0.2 eV and 25%, with differences under 50% off and 85% right in sign). RPBE met it. Trends between faces are barely tested. No measured case had a halogen, a precursor or a large ligand, or was on Mo or a silicide.", "A random 162 steps were searched again on PET-MAD alone, about three times as hard and from another seed. In rev-vdW-DF2 its top was over 0.1 eV lower (about 14% of a typical barrier) in 24, and that much higher in 11. Only 10 of the lower ones were converged saddles that lead to the products, and those were at most 0.5 eV lower.", "As a test of the program alone, VASP made r²SCAN+rVV10 single points on the same structures for 1099 steps of smaller fragments without spin. Its barriers differed from our DFT code's by a mean 0.004 eV (0.6% of their mean size), and by at most 0.03."], "outcome": "The top is a saddle that was converged on DFT's forces, with a negative curvature along its mode. DFT relaxations from its two sides gave the structures before and after it. Those could stop at 0.05 eV/Å, so either may be a shelf and no true minimum.", "top_above_the_reactants_eV": {"rev-vdW-DF2": 1.42, "r²SCAN+rVV10": 1.54, "optB88-vdW": 1.44, "RPBE": 1.39, "range": "0.15 eV, 10% of their mean size (0.12 eV without RPBE)"}, "reaction_energy_eV": {"rev-vdW-DF2": 0.26, "r²SCAN+rVV10": 0.18, "optB88-vdW": 0.33, "RPBE": 0.33, "range": "0.15 eV, 55% of their mean size (0.15 eV without RPBE)", "signs": "agree"}, "rates": {"about": "By transition-state theory, at kT/h over the highest in free energy of the top and the two sides, with no tunnelling, diffusion or count of equivalent paths. Where two fragments meet, a constant is per site, and is to be multiplied by both coverages. The adsorbate's atoms vibrate harmonically on a rigid slab, with imaginary modes and those under 50 cm⁻¹ raised to that, which understates the entropy of what is loosely bound.", "°C": [200, 300, 400], "forward": {"rev-vdW-DF2_zero_point_change_to_the_top_eV": -0.16, "rev-vdW-DF2_prefactor_over_the_top_at_300_°C_per_s": "6.8e+12", "log10_rate_constant_per_s": {"rev-vdW-DF2": [-0.6, 1.8, 3.5], "r²SCAN+rVV10": [-1.9, 0.7, 2.6], "optB88-vdW": [-0.8, 1.6, 3.3], "RPBE": [-0.3, 2.1, 3.7], "range": [1.6, 1.4, 1.1], "range_without_RPBE": [1.3, 1.1, 0.9]}}, "backward": {"rev-vdW-DF2_zero_point_change_to_the_top_eV": -0.12, "rev-vdW-DF2_prefactor_over_the_top_at_300_°C_per_s": "3.6e+12", "log10_rate_constant_per_s": {"rev-vdW-DF2": [1.4, 3.4, 4.7], "r²SCAN+rVV10": [-0.7, 1.6, 3.3], "optB88-vdW": [2.0, 3.8, 5.1], "RPBE": [2.6, 4.3, 5.6], "range": [3.3, 2.7, 2.3], "range_without_RPBE": [2.7, 2.2, 1.8]}}}, "in_rev-vdW-DF2": {"apart": {"CH3NC(CH3)NCH2*": "C to 1 Rh; N to 2 Rh; N to 1 Rh", "O*": "O to 3 Rh", "CH3NC(CH3)NCH*": "C to 2 Rh; N to 2 Rh; N to 1 Rh", "OH*": "O to 3 Rh"}, "along_the_path": {"before": {"eV_against_the_top_on_the_structures_mesh": -1.39, "parting_C1–H3_Å": 1.1, "forming_H3–O15_Å": 2.95, "bonded": "C to 1 Rh; N to 2 Rh; N to 1 Rh; O to 3 Rh"}, "top": {"eV_against_the_top_on_the_structures_mesh": 0.0, "parting_C1–H3_Å": 1.37, "forming_H3–O15_Å": 1.28, "bonded": "C to 1 Rh; N to 1 Rh (×2); O to 2 Rh"}, "after": {"eV_against_the_top_on_the_structures_mesh": -1.05, "parting_C1–H3_Å": 2.74, "forming_H3–O15_Å": 0.98, "bonded": "C to 2 Rh; N to 2 Rh; N to 1 Rh; O to 2 Rh"}}, "at_the_top": {"bonds_to_the_slab_Å": {"C1–Rh(s)": [2.06], "N4–Rh(s)": [2.02], "N10–Rh(s)": [2.07], "O15–Rh(s)": [2.02, 2.04]}, "own_bonds_Å": {"C1–H3": 1.37, "C1–N4": 1.37, "N4–C5": 1.38, "C5–C6": 1.5, "C5–N10": 1.32, "N10–C11": 1.46}, "bader_charge_e": -0.85, "bader_charges_e": {"C1": 0.2, "N4": -1.09, "C5": 0.99, "C6": 0.02, "N10": -1.05, "C11": 0.32, "O15": -0.83}, "work_function_eV": {"clean": 5.43, "with_it": 4.12}, "d_band_centre_of_the_bonded_atoms_when_clean_eV": -1.77, "largest_move_of_a_slab_atom_Å": 0.16, "wavenumbers_cm-1": "1570i 54 87 102 119 141 166 221 252 281 296 315 372 430 471 523 530 569 655 735 819 967 997 1034 1069 1096 1110 1162 1199 1282 1317 1351 1378 1410 1421 1429 1443 1489 2911 2946 2948 2977 2999 3001 3061", "structure_Å": "C1 0.00 0.00 1.98; H2 -0.75 -0.21 2.76; H3 0.97 -0.97 1.93; N4 0.41 1.31 1.88; C5 0.05 2.35 2.70; C6 -0.19 2.07 4.15; H7 -1.21 2.38 4.45; H8 -0.07 1.00 4.37; H9 0.52 2.63 4.78; N10 -0.06 3.56 2.18; C11 -0.38 4.67 3.07; H12 0.18 4.62 4.02; H13 -1.46 4.69 3.29; H14 -0.13 5.61 2.56; O15 1.91 -1.79 1.61; Rh(s) -0.24 -0.66 0.05; Rh(s) 1.21 1.64 0.04; Rh(s) -0.13 3.94 0.15; Rh(s) 2.60 -0.74 0.03; Rh(s) 1.21 -3.00 0.12"}}, "run_times": ["a search for a fragment's poses with the learned potential PET-MAD (78 atoms): 223 s on 16 vCPUs (AMD EPYC).", "a search for a step's saddles with the learned potential PET-MAD (79 atoms): 2,087 s on 16 vCPUs (Intel Xeon).", "rev-vdW-DF2 search for a saddle and its ends in our DFT code, with the learned potential PET-MAD choosing the steps, 2 runs (79 atoms): 795 to 1,105 s each on 16 vCPUs (AMD EPYC, Intel Xeon).", "rev-vdW-DF2 relaxation of a slab in our DFT code (64 atoms): 27 s on 16 vCPUs (AMD EPYC).", "rev-vdW-DF2 single point on a slab in our DFT code, with a search for lower electronic states, 3 runs (64 to 79 atoms): 18 to 998 s each on 16 vCPUs (AMD EPYC, Intel Xeon).", "r²SCAN+rVV10 single point on a slab in our DFT code, with a search for lower electronic states, 2 runs (64 to 79 atoms): 101 to 147 s each on 16 vCPUs (AMD EPYC).", "optB88-vdW single point on a slab in our DFT code, with a search for lower electronic states, 2 runs (64 to 79 atoms): 40 to 132 s each on 16 vCPUs (AMD EPYC, Intel Xeon).", "RPBE single point on a slab in our DFT code, with a search for lower electronic states, 2 runs (64 to 79 atoms): 29 to 46 s each on 16 vCPUs (AMD EPYC).", "searches for saddles and their ends with a learned potential, and not DFT (79 atoms): 12 s on one shared H100.", "rev-vdW-DF2 force constants of an adsorbate by finite differences in our DFT code, 3 runs (79 atoms): 647 to 1,035 s each on 16 vCPUs (Intel Xeon)."]}